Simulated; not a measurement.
{"formula": "Bi2Se3", "space_group": "R-3m", "property": "a dopant's or impurity's charge states, levels and formation energy", "of": {"defect": "O on Se's site", "site": ["Se", "6c", 0, 0, 0.2143]}, "series": ["Guests on Se's site in Bi2Se3 (R-3m)", "O on Se's site in different crystals"], "results": {"r²SCAN+rVV10": {"method": {"name": "r²SCAN+rVV10 supercell at one k-point, searched from several starting structures in PBEsol, corrected for its size, and set against HSE06's band edges, with the energies of the states that are stable or nearly so from a larger supercell of 95 atoms at four k-points", "program": "VASP 6.6.1 for the supercells and the alignment of the band edges, and our DFT code for the host's permittivities, gap in HSE06 and competing phases, with our own scripts for the search, the relaxations and the size correction", "known_error": "As it's run here, against 16 measured levels of s and p elements on a site (12 in Si or Ge), this method was 0.09 eV off on average, or 7% of the gap (34% at worst), where guessing mid-gap is 31% off. That passed our mark. It gave no value for 2 more. For impurities of all sorts it missed our pass mark in Ge, since it lacked over a fifth of the levels and it often mistook the change from one guest to another: 29 levels were 24% of the gap off on average, and mostly too high. The tests of the method as it's run here weren't blind: the calculation, and our rules for which values count, were refined after results on those cases had been seen, though nothing was fitted to them. Formation energies were checked only for 8 interstitial 3d metals in Si, and were 0.43 eV (16%) from measured ones on average, and mostly too low.", "formation_energies": "They are VASP's, all raised by 0.12 eV, which is our DFT code's difference from it on single points at a charge of 0, each with its own elements. That is because VASP's PAW files here are lighter."}, "values": {"host_band_gap_in_HSE06_eV": 0.81, "stable_charges": [0], "transition_levels": [], "formation_energy_with_fermi_level_at_valence_band_top_eV": {"0": 1.06}, "formation_energy_with_fermi_level_in_mid_gap_eV": 1.06, "growth_for_these_energies": {"favours_the_defect": "most", "chemical_potentials_from_elements_at_0_K_eV": {"O": -1.69, "Se": 0.0}, "in_equilibrium_with": ["solid Bi₂O₂Se from the Materials Project"]}}, "bader_charges": {"method": "Bader's partition of r²SCAN+rVV10's density in our DFT code, on VASP's structures and spins, in units of e. They are usually much smaller than formal charges.", "by_the_cell's_charge": {"0": {"guest": -1.19, "atom_that_it_replaces": -0.66, "nearest_neighbours": [{"element": "Bi", "count": 3, "mean_charge": 1.32, "in_the_perfect_crystal": 1.11}]}}}, "second_code": {"method": "Our DFT code repeated the stable states in r²SCAN+rVV10 as single points on VASP's structures and spins, with its own PAW files and its own energies of the elements. It then searched each for a lower electronic state, with the spin free and the atoms held. The structures, the band edges, any change in a larger supercell and any hydrogen-like estimate are taken from the first calculation, so those aren't checked.", "formation_energy_from_the_elements_in_mid_gap": {"VASP_eV": -0.75, "dft_eV": -0.64, "difference_as_percent": 15.2}, "search_by_charge": {"0": "It found no state more than 0.05 eV lower."}}}, "HSE06": {"method": {"name": "HSE06 supercell at one k-point, with the atoms relaxed from where r²SCAN+rVV10 left them after a search in PBEsol, and corrected for its size, with r²SCAN+rVV10's changes of energy in a larger supercell of 95 atoms at four k-points", "program": "Our DFT code, after the semilocal runs in VASP 6.6.1, with our own scripts for the search, the relaxations and the size correction", "known_error": "As it's run here, against 18 measured levels of s and p elements on a site (13 in Si or Ge), this method was 0.08 eV off on average, or 9% of the gap (36% at worst), and mostly too high, where guessing mid-gap is 32% off. That passed our mark. For impurities of all sorts it missed our pass mark in Ge, since it lacked over a fifth of the levels and it often mistook the change from one guest to another: 30 levels were 24% of the gap off on average, and mostly too high. The tests of the method as it's run here weren't blind: the calculation, and our rules for which values count, were refined after results on those cases had been seen, though nothing was fitted to them."}, "values": {"host_band_gap_eV": 0.84, "stable_charges": [0], "transition_levels": []}}, "DD-RSH-CAM": {"method": {"name": "DD-RSH-CAM supercell at one k-point, with the atoms relaxed from where r²SCAN+rVV10 left them after a search in PBEsol, and corrected for its size, with r²SCAN+rVV10's changes of energy in a larger supercell of 95 atoms at four k-points", "program": "Our DFT code, after the semilocal runs in VASP 6.6.1, with our own scripts for the search, the relaxations and the size correction", "known_error": "As it's run here, against 16 measured levels of s and p elements on a site (13 in Si or Ge), this method was 0.10 eV off on average, or 10% of the gap (42% at worst), and mostly too high, where guessing mid-gap is 31% off. That passed our mark. It gave no value for 2 more. For impurities of all sorts it missed our pass mark in Ge, since it lacked over a fifth of the levels and it often mistook the change from one guest to another: 30 levels were 23% of the gap off on average, and mostly too high. The tests of the method as it's run here weren't blind: the calculation, and our rules for which values count, were refined after results on those cases had been seen, though nothing was fitted to them."}, "values": {"host_band_gap_eV": 0.75, "stable_charges": [0], "transition_levels": []}}}, "formation_energy_from_the_elements_in_mid_gap": {"about": "The guest comes from its element at 0 K, and any atom that it replaces returns to its own, so no compound limits their chemical potentials. The Fermi level is in the middle of HSE06's gap, and each method has its own lowest charge there. The elements have r²SCAN's structures and magnetic orders in each method, but for weak moments and moves worth under 0.05 eV, and any change that r²SCAN found in a larger supercell is added in each. Unless it's noted otherwise, the r²SCAN and rev-vdW-DF2 values are VASP's, shifted by our DFT code's difference from it on single points in r²SCAN. The HSE06 value comes from the same code and supercells as its levels, with no dispersion forces. The rev-vdW-DF2 value comes from single points in VASP on r²SCAN's structures and spins, at each charge within 0.5 eV of the lowest in r²SCAN. HSE06's and rev-vdW-DF2's formation energies haven't been checked against measurements.", "r²SCAN+rVV10": {"program": "VASP, shifted towards our DFT code", "charge": 0, "energy_eV": -0.64}, "HSE06": {"program": "our DFT code", "charge": 0, "energy_eV": -0.46, "by_charge_with_fermi_level_at_valence_band_top_eV": {"0": -0.46}}, "rev-vdW-DF2": {"program": "VASP, shifted towards our DFT code", "charge": 0, "energy_eV": -0.81}, "agreement": {"on_the_sign": "they agree", "spread_eV": 0.35, "spread_as_percent_of_the_mean_size": 55}}, "explaining_quantities": {"about": "These are for the first supercell, and the charges that came out stable, except those whose energy is only an estimate. Each functional relaxes from the last one's structure, and stops once it's predicted to gain under 8 meV more (16 in r²SCAN, after its first step), so distances may be a few hundredths of an Å off its own minimum, or still the last one's. One k-point can split bonds that should be equal, by as much as 6% for a soft centre in a narrow gap, and so a splitting of that size doesn't show a real distortion. A guest's move off its site may be false too. Orbitals are Kohn–Sham ones at the supercell's one k-point, which misses the band edges, and count from that functional's own valence-band top with no correction for the cell's charge, so they aren't transition levels. The nearest atoms needn't all be bonded.", "host_band_edges_on_r²SCAN+rVV10's_structure_with_the_mean_potentials_aligned": {"r²SCAN+rVV10": {"valence_band_top_eV": 0.0, "conduction_band_bottom_eV": 0.59}, "HSE06": {"valence_band_top_eV": -0.17, "conduction_band_bottom_eV": 0.64}}, "host_static_permittivity_in_r²SCAN_principal_values": [14.5, 81.7, 81.7], "r²SCAN+rVV10": {"moments_and_shares": "within VASP's atomic spheres", "nearest_atoms_of_the_replaced_atom_Å": {"Bi": [2.85, 2.85, 2.86]}, "by_charge": {"0": {"nearest_atoms_Å": {"Bi": [2.29, 2.3, 2.31]}, "guest_off_its_site_Å": 0.92, "largest_move_of_a_host_atom_Å": 0.2, "the_cell's_moment_μB": 0, "highest_filled_orbital": {"eV": -0.32, "percent_on_the_guest": 0}, "lowest_empty_orbital": {"eV": 1.02, "percent_on_the_guest": 2}}}}, "HSE06": {"moments_and_shares": "Hirshfeld's and Voronoi's, in our DFT code", "nearest_atoms_of_the_replaced_atom_Å": {"Bi": [2.84, 2.84, 2.85]}, "by_charge": {"0": {"nearest_atoms_Å": {"Bi": [2.28, 2.28, 2.3]}, "guest_off_its_site_Å": 0.93, "largest_move_of_a_host_atom_Å": 0.21, "the_cell's_moment_μB": 0, "highest_filled_orbital": {"eV": -0.32, "percent_on_the_guest": 0}, "lowest_empty_orbital": {"eV": 1.3, "percent_on_the_guest": 2}}}}, "DD-RSH-CAM": {"moments_and_shares": "Hirshfeld's and Voronoi's, in our DFT code", "nearest_atoms_of_the_replaced_atom_Å": {"Bi": [2.84, 2.84, 2.85]}, "by_charge": {"0": {"nearest_atoms_Å": {"Bi": [2.27, 2.27, 2.29]}, "guest_off_its_site_Å": 0.94, "largest_move_of_a_host_atom_Å": 0.22, "the_cell's_moment_μB": 0, "highest_filled_orbital": {"eV": -0.35, "percent_on_the_guest": 0}, "lowest_empty_orbital": {"eV": 1.2, "percent_on_the_guest": 3}}}}}, "structure": {"host": {"relaxed_in": "r²SCAN+rVV10", "relaxed_by": "our DFT code", "cell": {"a": 4.145, "c": 29.28}, "sites": [["Bi", "6c", 0, 0, 0.3994], ["Se", "3a", 0, 0, 0], ["Se", "6c", 0, 0, 0.2143]], "starting_structure": "a measured one from the Crystallography Open Database"}, "defect_in_r²SCAN+rVV10": {"supercell_vectors_Å": [[-10.362, 3.589, 0.0], [-4.145, -4.786, -9.76], [-6.217, -5.982, 9.76]], "the_16_nearest_atoms_from_the_guest_by_charge_Å": {"0": [["Bi", 1.9, -1.1, 0.65], ["Bi", -0.01, 2.2, 0.65], ["Bi", -1.93, -1.1, 0.64], ["Se", 2.09, 1.2, 2.59], ["Se", -2.11, 1.21, 2.58], ["Se", -0.02, -2.43, 2.58], ["Se", 2.06, 3.51, -0.93], ["Se", 4.08, 0.01, -0.93], ["Se", -2.08, 3.52, -0.92], ["Se", -2.03, -3.57, -0.92], ["Se", 2.04, -3.57, -0.92], ["Se", -4.11, 0.01, -0.93], ["Se", -2.0, 1.22, -3.71], ["Se", 0.02, -2.36, -3.7], ["Se", 2.04, 1.18, -3.71], ["Bi", 0.0, 0.0, 4.51]]}}}, "notes": {"on all the methods": ["Charges from +4 to −2 were calculated, in a supercell of 50 atoms whose images lie 11.0 Å apart. There, at one mean-value k-point, away from Γ, VASP relaxed 63 defect structures with PBEsol, and then, with r²SCAN+rVV10, the best at each charge that the defect held. A relaxation stops, often at its first step in the second functional, once it is predicted to gain under 4 meV more in the first or 8 meV in the second (16 after its first step), and that gain is counted. One that runs out of steps may have up to 50 meV left. The size correction (after Kumagai and Oba) uses a static permittivity of 15 to 82 by axis. Of the structures in PBEsol, 4 began from random distortions on the reported site, at a charge of 0. Where PBEsol left other forms near the best there, the lowest few were relaxed in r²SCAN+rVV10 too. Last, one in PBEsol began from the best structure of a nearby charge. That stage found no clearly lower state that is counted. Each of two sites of Se had its own search through the charges. The numbers here are for the site Se2, on which the defect costs least in r²SCAN+rVV10, to within 0.1 eV, in mid-gap.", "The levels on the other site are only for information, and are from r²SCAN+rVV10's energies in the first supercell, counted from HSE06's valence-band top. On Se1 it costs 0.43 eV more in mid-gap, and has (0/−2) unsettled at 0.79 eV. So a lower state on another site may have been missed.", "An electron that might trap itself beside it wasn't sought.", "Only the nearest neighbours are listed, so longer bonds may be left out.", "An element's sites are numbered in the order in which the structure lists them.", "Every value leaves out spin–orbit coupling, which in r²SCAN+rVV10 narrows the host's gap by 0.55 eV (91%).", "The host was relaxed with its symmetry kept. On a coarser k-mesh that both codes took, VASP's gap with the supercell's PAW files differs from our DFT code's in HSE06 by +0.001 eV (+0.1%), and in DD-RSH-CAM by +0.022 eV (+3.0%).", "DD-RSH-CAM's share of exact exchange comes from the electronic permittivity in r²SCAN, and wasn't made self-consistent. Fitted to the screening in the random-phase approximation on r²SCAN's bands, its inverse range is 1.19 Å⁻¹.", "Spin–orbit coupling closes the host's gap in r²SCAN, or nearly does, and may invert its bands, so that gap's change may understate how far the edges move.", "The search can still miss a lower structure. In 91 settled defects of a random sample, twelve further random starting structures at each charge that they held lowered the least energy at some Fermi level by over 0.1 eV in 11, in r²SCAN's first supercell. The median of those falls was 0.4 eV (17% of the gap), and the largest 1.9 eV. Counting unstable charges too, 27 of 424 states fell by over 0.1 eV. This record's values include no such further random structures.", "To scale any error here, 0.1 eV is 12% of this crystal's gap in HSE06. The tests and other runs of ours that the methods' notes cite mostly used earlier builds of the programs."], "on r²SCAN+rVV10": ["Aligned by the mean electrostatic potential, HSE06's valence-band top lies 0.17 eV below r²SCAN+rVV10's, and its conduction-band bottom 0.05 eV above r²SCAN+rVV10's, whose gap is 0.59 eV with the supercell's settings. Unless it is said below, a deep level stays put while those edges move, so its depth changes by that edge's shift.", "With r²SCAN+rVV10, VASP also relaxed the states that are stable or nearly so in a larger supercell, of 95 atoms whose images lie 14.3 Å apart, and corrected them likewise. That changed their energies by +0.07 eV at 0. In that cell they and the perfect crystal were last relaxed with four k-points in place of one, which by itself changed their energies by up to 0.04 eV. The results include those changes, while the structures are the first cell's. Any other charge takes the change of the nearest one that was repeated. Counting from the valence-band top, the first cell alone gave no level in the gap.", "The defect is neutral at every Fermi level, with no level in the gap. No positive state was found to be stable in the gap (though the crossing (+4/0) lies only 0.20 eV inside the valence band).", "At a charge of 0, it has 3 Bi at 2.30 Å, where Se had 3 Bi at 2.85 Å, and lies 0.9 Å off the site.", "With the Fermi level at the valence-band top, the formation energy is 2.19 eV at a charge of +3 and 2.09 eV at +2. By these runs those charges are never stable, and in a larger cell the defect may not keep them.", "O₂ is taken as no richer than at 1000 K and 1 bar, and all else is at 0 K.", "The chemical potentials rest on energies at 0 K in r²SCAN+rVV10, by our DFT code, of the elements, the host and any competing phases, each relaxed within its symmetry and searched for lower magnetic states in small cells. Those phases were picked from lists of known and predicted crystals by earlier calculations and learned potentials' estimates, so one may have been missed. Unmeasured cells that seem to be only the host with a little of the guest weren't counted.", "The formation energy depends only on the difference between the two chemical potentials, and other pairs may give the same."], "on HSE06": ["Our DFT code then relaxed the perfect cell and five of the defect's structures in HSE06, on the same lattice but without dispersion forces. The perfect cell's atoms moved by up to 0.03 Å, which gained 0.04 eV, and the defect's structures were given the same moves beforehand. The valence-band top and the gap of 0.84 eV are HSE06's by our DFT code for the crystal's own cell, whose atoms were relaxed likewise, but on a k-mesh and with its symmetry kept. That widened the gap by 0.03 eV.", "At each structure's end our DFT code searched for a lower electronic state, with the net spin free. The atoms were held in that search, so it can miss a state that is lower only once they have moved. For the states that count it found none more than 0.03 eV lower.", "With r²SCAN+rVV10, VASP also relaxed the states that are stable or nearly so in a larger supercell, of 95 atoms whose images lie 14.3 Å apart, and corrected them likewise. That changed their energies by +0.07 eV at 0. In that cell they and the perfect crystal were last relaxed with four k-points in place of one, which by itself changed their energies by up to 0.04 eV. HSE06 wasn't run in that cell, and its energies at those charges are given the same changes. Any other charge takes the change of the nearest one that was repeated.", "The defect is neutral at every Fermi level, with no level found in the gap. No positive state was found to be stable in the gap (though the crossing (+4/0) lies only 0.01 eV inside the valence band). No negative state was found to be stable in the gap.", "Counting from the valence-band top, the study from r²SCAN+rVV10's energies, in HSE06's gap of 0.81 eV on r²SCAN's structure, has no level in the gap.", "At a charge of 0, it has 3 Bi at 2.29 Å, where Se had 3 Bi at 2.84 Å, and lies 0.9 Å off the site.", "At a charge of +4 it can rearrange, but the best such structure that was found misses being stable by 0.05 eV where it comes nearest: it has 1 Se at 1.78 Å and 2 Bi at 2.32 to 2.80 Å, where Se had 3 Bi at 2.84 Å (of which 1 Bi is now 4.23 Å away), and lies 1.5 Å off the site, and one Se atom has moved 1.5 Å towards the defect's site, and two Se have formed a bond of 2.32 Å.", "The defect's own relaxation in HSE06 gained 0.07 eV at +4, 0.05 eV at +3, 0.03 eV at +2, 0.04 eV at +1 and 0.01 eV at 0."], "on DD-RSH-CAM": ["Our DFT code then relaxed the perfect cell and five of the defect's structures in DD-RSH-CAM, on the same lattice but without dispersion forces. The perfect cell's atoms moved by up to 0.02 Å, which gained 0.01 eV, and the defect's structures were given the same moves beforehand. The valence-band top and the gap of 0.75 eV are DD-RSH-CAM's by our DFT code for the crystal's own cell, whose atoms were relaxed likewise, but on a k-mesh and with its symmetry kept. That widened the gap by 0.02 eV. DD-RSH-CAM's share of exact exchange falls from 100% at short range to 6% at long range, which is the inverse of the crystal's electronic permittivity, and is half way between at 0.4 Å.", "At each structure's end our DFT code searched for a lower electronic state, with the net spin free. The atoms were held in that search, so it can miss a state that is lower only once they have moved. For the states that count it found none more than 0.03 eV lower.", "With r²SCAN+rVV10, VASP also relaxed the states that are stable or nearly so in a larger supercell, of 95 atoms whose images lie 14.3 Å apart, and corrected them likewise. That changed their energies by +0.07 eV at 0. In that cell they and the perfect crystal were last relaxed with four k-points in place of one, which by itself changed their energies by up to 0.04 eV. DD-RSH-CAM wasn't run in that cell, and its energies at those charges are given the same changes. Any other charge takes the change of the nearest one that was repeated.", "The defect is neutral at every Fermi level, with no level found in the gap. No positive state was found to be stable in the gap (though the crossing (+4/0) lies only 0.08 eV inside the valence band). No negative state was found to be stable in the gap.", "Counting from the valence-band top, the study from r²SCAN+rVV10's energies, in HSE06's gap of 0.8 eV, has no level in the gap.", "At a charge of 0, it has 3 Bi at 2.28 Å, where Se had 3 Bi at 2.85 Å, and lies 0.9 Å off the site.", "At a charge of +4 it can rearrange, but the best such structure that was found misses being stable by 0.34 eV where it comes nearest: it has 1 Se at 1.75 Å and 2 Bi at 2.29 to 2.84 Å, where Se had 3 Bi at 2.85 Å (of which 1 Bi is now 4.25 Å away), and lies 1.6 Å off the site, and one Se atom has moved 1.4 Å towards the defect's site, and two Se have formed a bond of 2.32 Å.", "The defect's own relaxation in DD-RSH-CAM gained 0.08 eV at +4, 0.06 eV at +3, 0.04 eV at +2, 0.05 eV at +1 and 0.02 eV at 0."]}, "run_times": ["HSE06 single point, with a search for lower states, in our DFT code (50 atoms): 584 s on 8 vCPUs (AMD EPYC).", "HSE06 relaxation, with a search for lower states, in our DFT code, 6 runs (50 atoms): 490 to 1,449 s each on 8 vCPUs (AMD EPYC).", "HSE06 band edges of the host in our DFT code, 2 runs (5 atoms): 24 s each on 16 vCPUs (AMD EPYC).", "HSE06 relaxation of the host's own cell in our DFT code (5 atoms): 45 s on 8 vCPUs (Intel Xeon).", "DD-RSH-CAM single point, with a search for lower states, in our DFT code (50 atoms): 784 s on 8 vCPUs (AMD EPYC).", "DD-RSH-CAM relaxation, with a search for lower states, in our DFT code, 6 runs (50 atoms): 674 to 6,160 s each on 8 vCPUs (AMD EPYC, Intel Xeon).", "DD-RSH-CAM band edges of the host in our DFT code, 2 runs (5 atoms): 38 to 48 s each on 16 vCPUs (AMD EPYC, Intel Xeon).", "DD-RSH-CAM relaxation of the host's own cell in our DFT code (5 atoms): 32 s on 8 vCPUs (AMD EPYC).", "HSE06 single point of a reference in our DFT code, 2 runs (2 to 3 atoms): 10 to 26 s each on 8 vCPUs (AMD EPYC).", "r²SCAN+rVV10 single point, with a search for lower states, in our DFT code, 2 runs (50 atoms): 101 to 317 s each on 8 vCPUs (AMD EPYC, Intel Xeon).", "r²SCAN+rVV10 single point of a reference in our DFT code, 2 runs (2 to 3 atoms): 4 to 19 s each on 8 vCPUs (AMD EPYC)."]}